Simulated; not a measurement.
{"material": "amorphous SiO₂/largely crystalline HfO₂ with an oxide layer of Rb, at 10.9×10¹⁴ cations/cm²", "family": "thinner and thicker dipole layers between amorphous silica and largely crystalline hafnia", "design": {"dopant": "Rb", "codopant": null, "share": 50, "cations": 12}, "added_cations_1e14_per_cm2": {"Rb": 10.88}, "method": "Learned potentials made this structure. NEP89 quenched the two films, and PET-MAD relaxed them, and then, with every mass set to 25 u, melted the middle of the stack at 5000 K, held it at 3200 K for 4.5 ps, cooled it to 1400 K in 9 ps and then to 100 K, and relaxed it. r²SCAN at 500 eV (PAW, Γ point, dipole correction) then relaxed it for up to 12 steps, towards 0.12 eV/Å. Atoms tagged 0 stayed where the potentials put them, and those tagged 2 moved as one body. The undoped stacks' and crystalline oxides' values were calculated beforehand in the DFT code, with the same PAW files. A threshold shift is the vacuum step of a blank, which is the same stack with a layer of HfO₂, less this stack's. The blank's layer has as many cations as this one. What HSE06 adds to the blank is taken from a blank with eight. No cell was tested for whether bonds still join the silica to the hafnia.", "check_against_measurements": "At this dose the method failed its check. With La, Al and Y, mean shifts from the blank were 0.37 V off, where predicting no shift gives 0.29, though the three came out in the measured order. From the stack with no layer, which wasn't the check's zero, they were 0.20 V off. The measured values were interpolated or scaled from other doses, and the other elements and quantities are unchecked at this one. No measured shift was compared for Rb.", "limits": "There is no silicon channel, gate metal or fixed charge, and the layer was put at the interface by hand. The potentials have no explicit long-range electrostatics. PET-MAD's energies favour large dipoles more than r²SCAN's do, so it probably exaggerates differences between layers. The slab's free faces can set its gap. The melt's height is fixed by an assumed volume for each oxide, which the added thickness mostly repeats.", "note": "This is one small glass. Its step scatters from glass to glass by 0.6 to 1.2 V, depending on the layer, so only the mean of many is a prediction. A state's shares are as the DFT code divides it among the atoms, and another division would give other shares.", "zero_of_the_shifts": "The blank only adds HfO₂ to HfO₂, which should shift nothing, yet its vacuum step lies 0.41 ± 0.05 V from that of the stack with no layer, for an unknown cause. So the zero of these shifts is unsure by about that much, and those from the blank were mostly more negative than the measured ones.", "threshold_shift_of_all_cells_V": {"mean": -2.973, "standard_error": 0.124, "cells": 98, "mean_from_the_stack_with_no_layer": -2.576}, "r2SCAN": {"vacuum_step_hafnia_less_silica_eV": 2.568, "slab_gap_eV": 1.869, "highest_filled_state_shares": {"Si": 0.0, "O": 0.95, "Hf": 0.05, "Rb": 0.0}, "lowest_empty_state_shares": {"Si": 0.23, "O": 0.71, "Hf": 0.0, "Rb": 0.06}, "threshold_shift_V": -4.39, "largest_force_left_eV_per_angstrom": 0.189, "dopants": {"Rb": {"effective_coordination_number": 5.06, "oxygen_bond_angstrom": 2.838, "share_of_its_oxygens_on_Si": 0.39, "share_of_its_oxygens_on_Hf": 0.61}}, "Si_O_Si_bridges": 47, "oxygens_on_one_Si": 3, "O_O_bonds": 0}, "structure_from_the_learned_potentials": {"cell_angstrom": [10.5, 10.5, 31.0], "elements": "Si Si Si O O O O O Si O O O O O O O O O Si O Si O O O Si O O O O O Si O Si O O Si Si O Si Si Si O O O Si O O O Si O O Si O Si Si O O O O O O O O Si O O O Si Si O Si Si Hf O O Hf Hf O Hf O O O O O O Hf O Hf O Hf Hf O O Hf Hf O O O O Hf O O Hf O O O O Hf Hf Hf O Hf O O O O O Hf O O O O O Hf O Hf Hf O Hf O O O Hf O Hf O O O O O Hf O O O Rb Rb Rb O Rb Rb O Rb Rb O O Rb Rb O Rb Rb Rb O", "tags": "101000110010010110110100101010110101100011110110011011010001100101011000122122212221121222221212122211121121112211112121112121221111222221211121111111111111111111", "positions_angstrom": [[4.92, 8.372, 11.216], [5.356, 6.507, 5.941], [5.436, 1.729, 9.303], [4.18, 5.397, 5.78], [1.628, 4.806, 5.709], [1.114, 8.47, 7.875], [4.757, 2.87, 10.257], [6.078, 2.086, 12.366], [8.049, 5.33, 6.153], [6.78, 2.412, 8.606], [9.895, 1.42, 13.243], [6.089, 2.103, 6.089], [2.906, 4.525, 8.004], [3.422, 2.323, 12.554], [0.042, 10.028, 6.077], [8.731, 2.951, 11.353], [4.554, 7.088, 12.181], [6.75, 5.894, 5.348], [2.766, 5.643, 9.211], [2.057, 0.829, 9.924], [1.043, 8.726, 6.283], [5.581, 7.788, 9.835], [2.514, 9.02, 5.724], [9.442, 9.755, 8.409], [0.625, 1.551, 9.604], [4.476, 9.098, 7.627], [3.567, 9.113, 10.686], [7.927, 3.803, 6.661], [2.212, 10.436, 12.378], [8.487, 1.21, 6.858], [9.866, 3.929, 10.749], [0.572, 3.133, 9.991], [0.017, 8.71, 9.033], [10.484, 4.798, 11.971], [3.513, 2.834, 6.067], [3.31, 0.808, 13.284], [9.116, 1.406, 11.884], [0.571, 7.324, 5.623], [4.574, 1.642, 6.441], [4.758, 7.742, 8.461], [4.787, 2.902, 11.896], [2.777, 0.916, 14.747], [5.737, 0.514, 10.306], [4.8, 0.162, 13.044], [0.358, 5.767, 6.062], [9.979, 0.881, 10.558], [0.884, 9.084, 10.354], [5.62, 6.753, 7.524], [9.351, 6.058, 8.587], [1.454, 5.91, 10.153], [9.09, 4.906, 9.686], [4.083, 9.208, 6.046], [3.89, 5.303, 10.337], [1.121, 5.999, 11.816], [9.804, 0.37, 7.28], [9.591, 7.424, 9.413], [4.896, 7.964, 5.322], [0.142, 5.61, 7.682], [4.504, 1.344, 8.045], [6.136, 9.141, 11.907], [2.494, 5.387, 12.56], [0.369, 1.413, 7.985], [4.37, 0.25, 5.623], [3.952, 5.606, 11.922], [9.456, 5.36, 5.326], [0.673, 7.302, 12.518], [3.315, 7.041, 8.628], [2.178, 9.966, 10.835], [6.132, 0.38, 11.938], [8.207, 6.273, 7.473], [3.06, 4.377, 6.381], [7.349, 2.369, 7.07], [4.542, 6.608, 21.12], [9.918, 5.158, 25.622], [6.422, 7.965, 25.677], [8.191, 2.003, 21.164], [1.172, 9.116, 25.246], [9.92, 10.408, 25.623], [8.169, 3.865, 25.251], [6.87, 3.621, 21.701], [1.17, 7.646, 23.856], [1.169, 5.122, 23.664], [2.919, 5.158, 25.617], [3.248, 1.527, 22.052], [4.761, 6.638, 19.153], [2.92, 1.282, 24.147], [6.867, 8.33, 17.77], [8.172, 9.115, 25.25], [6.417, 2.715, 25.678], [6.419, 1.279, 24.153], [1.17, 3.866, 25.246], [8.168, 2.394, 23.864], [7.781, 0.32, 17.393], [2.921, 6.532, 24.148], [8.023, 5.23, 21.542], [4.679, 10.371, 23.665], [8.944, 0.381, 20.079], [2.921, 7.968, 25.673], [4.676, 5.122, 23.666], [4.671, 3.866, 25.248], [2.62, 6.433, 21.892], [6.144, 5.716, 16.45], [1.298, 1.572, 21.047], [8.171, 7.645, 23.862], [4.51, 8.588, 21.332], [7.735, 5.661, 19.545], [8.169, 5.119, 23.667], [8.687, 8.804, 17.098], [6.451, 6.497, 18.162], [6.125, 1.161, 18.412], [4.673, 7.646, 23.859], [9.918, 1.28, 24.15], [5.111, 10.115, 19.116], [0.73, 5.622, 19.49], [10.015, 1.528, 22.05], [6.426, 6.476, 21.975], [8.169, 10.37, 23.668], [9.443, 1.274, 18.376], [6.42, 5.156, 25.625], [0.75, 1.788, 19.171], [4.778, 1.989, 19.921], [8.502, 8.618, 15.215], [1.169, 10.371, 23.664], [9.527, 4.982, 18.688], [9.923, 7.967, 25.674], [4.216, 10.444, 20.866], [4.674, 9.116, 25.248], [1.168, 2.395, 23.856], [1.052, 5.219, 21.438], [5.255, 1.846, 16.89], [6.406, 1.177, 21.944], [9.813, 6.279, 22.006], [6.422, 6.529, 24.151], [4.671, 2.396, 23.858], [9.92, 6.531, 24.149], [6.421, 10.406, 25.626], [2.922, 10.408, 25.616], [7.647, 2.324, 19.224], [2.918, 2.718, 25.672], [9.16, 6.703, 17.56], [4.908, 2.945, 21.623], [2.331, 10.407, 20.342], [9.921, 2.717, 25.675], [9.37, 3.924, 20.69], [7.4, 8.996, 21.334], [0.494, 8.569, 20.719], [4.635, 3.804, 15.373], [4.973, 4.451, 12.444], [2.632, 0.204, 17.577], [3.052, 3.945, 18.631], [4.366, 4.597, 20.86], [6.458, 4.998, 9.651], [8.738, 8.31, 12.208], [9.599, 3.394, 17.516], [7.801, 0.431, 12.035], [1.059, 3.13, 14.323], [7.599, 1.536, 15.03], [1.788, 3.477, 21.135], [5.556, 8.626, 15.31], [0.59, 9.543, 14.492], [8.538, 5.772, 15.078], [10.249, 10.076, 17.467]]}, "structure_after_r2SCAN": {"cell_angstrom": [10.5, 10.5, 31.0], "elements": "Si Si Si O O O O O Si O O O O O O O O O Si O Si O O O Si O O O O O Si O Si O O Si Si O Si Si Si O O O Si O O O Si O O Si O Si Si O O O O O O O O Si O O O Si Si O Si Si Hf O O Hf Hf O Hf O O O O O O Hf O Hf O Hf Hf O O Hf Hf O O O O Hf O O Hf O O O O Hf Hf Hf O Hf O O O O O Hf O O O O O Hf O Hf Hf O Hf O O O Hf O Hf O O O O O Hf O O O Rb Rb Rb O Rb Rb O Rb Rb O O Rb Rb O Rb Rb Rb O", "tags": "101000110010010110110100101010110101100011110110011011010001100101011000122122212221121222221212122211121121112211112121112121221111222221211121111111111111111111", "positions_angstrom": [[4.925, 8.383, 11.224], [5.356, 6.507, 5.941], [5.436, 1.731, 9.312], [4.18, 5.397, 5.78], [1.628, 4.806, 5.709], [1.114, 8.47, 7.875], [4.763, 2.877, 10.25], [6.078, 2.091, 12.355], [8.049, 5.33, 6.153], [6.78, 2.412, 8.606], [9.901, 1.487, 13.25], [6.089, 2.103, 6.089], [2.906, 4.525, 8.004], [3.402, 2.312, 12.509], [0.042, 10.028, 6.077], [8.725, 2.961, 11.323], [4.562, 7.084, 12.163], [6.75, 5.894, 5.348], [2.778, 5.639, 9.217], [2.065, 0.827, 9.904], [1.043, 8.726, 6.283], [5.577, 7.797, 9.829], [2.514, 9.02, 5.724], [9.442, 9.755, 8.409], [0.632, 1.558, 9.615], [4.476, 9.098, 7.627], [3.568, 9.112, 10.675], [7.927, 3.803, 6.661], [2.184, 10.442, 12.359], [8.487, 1.21, 6.858], [9.874, 3.929, 10.74], [0.58, 3.146, 9.972], [0.017, 8.71, 9.033], [10.457, 4.843, 11.936], [3.513, 2.834, 6.067], [3.299, 0.802, 13.248], [9.115, 1.426, 11.901], [0.571, 7.324, 5.623], [4.574, 1.642, 6.441], [4.758, 7.742, 8.461], [4.78, 2.897, 11.899], [2.824, 0.9, 14.728], [5.756, 0.512, 10.289], [4.772, 0.158, 12.956], [0.358, 5.767, 6.062], [9.989, 0.896, 10.568], [0.888, 9.1, 10.329], [5.62, 6.753, 7.524], [9.351, 6.058, 8.587], [1.452, 5.894, 10.116], [9.089, 4.89, 9.654], [4.083, 9.208, 6.046], [3.9, 5.303, 10.333], [1.123, 6.011, 11.781], [9.804, 0.37, 7.28], [9.591, 7.424, 9.398], [4.896, 7.964, 5.322], [0.142, 5.61, 7.682], [4.504, 1.344, 8.045], [6.156, 9.147, 11.887], [2.478, 5.39, 12.527], [0.369, 1.413, 7.985], [4.37, 0.25, 5.623], [3.944, 5.606, 11.926], [9.456, 5.36, 5.326], [0.718, 7.356, 12.412], [3.315, 7.041, 8.628], [2.181, 9.967, 10.826], [6.144, 0.389, 11.938], [8.207, 6.273, 7.473], [3.06, 4.377, 6.381], [7.349, 2.369, 7.07], [5.011, 5.703, 20.856], [10.371, 4.187, 25.401], [6.874, 6.994, 25.456], [8.596, 1.091, 20.97], [1.624, 8.145, 25.025], [10.373, 9.436, 25.402], [8.622, 2.894, 25.03], [7.31, 2.715, 21.505], [1.623, 6.675, 23.635], [1.621, 4.15, 23.443], [3.371, 4.187, 25.396], [3.674, 0.584, 21.807], [5.289, 5.61, 18.882], [3.373, 0.311, 23.926], [7.229, 7.48, 17.552], [8.625, 8.144, 25.03], [6.87, 1.744, 25.457], [6.872, 0.308, 23.932], [1.622, 2.895, 25.025], [8.62, 1.423, 23.643], [8.078, -0.437, 17.109], [3.373, 5.561, 23.927], [8.472, 4.321, 21.339], [5.131, 9.4, 23.444], [9.249, -0.528, 19.808], [3.374, 6.997, 25.452], [5.128, 4.151, 23.445], [5.123, 2.894, 25.027], [3.09, 5.543, 21.647], [6.817, 4.607, 16.249], [1.714, 0.721, 20.845], [8.623, 6.674, 23.641], [4.985, 7.707, 20.935], [8.206, 4.83, 19.355], [8.622, 4.147, 23.446], [9.036, 8.013, 16.899], [6.992, 5.587, 17.897], [6.456, 0.416, 18.209], [5.125, 6.675, 23.638], [10.37, 0.308, 23.929], [5.341, 9.336, 18.656], [1.184, 4.739, 19.237], [10.435, 0.568, 21.805], [6.864, 5.556, 21.746], [8.622, 9.398, 23.447], [9.786, 0.438, 18.174], [6.872, 4.185, 25.404], [1.074, 0.945, 18.984], [5.219, 1.1, 19.766], [8.835, 7.903, 15.019], [1.621, 9.4, 23.443], [9.964, 4.14, 18.487], [10.376, 6.996, 25.453], [4.567, 9.559, 20.504], [5.126, 8.145, 25.027], [1.62, 1.424, 23.636], [1.513, 4.364, 21.213], [5.566, 1.165, 16.717], [6.861, 0.26, 21.722], [10.267, 5.368, 21.784], [6.874, 5.558, 23.93], [5.123, 1.425, 23.637], [10.372, 5.559, 23.928], [6.873, 9.435, 25.406], [3.374, 9.437, 25.395], [8.045, 1.502, 19.016], [3.371, 1.747, 25.451], [9.508, 5.887, 17.321], [5.353, 2.055, 21.494], [2.674, 9.53, 20.062], [10.373, 1.746, 25.454], [9.804, 3.046, 20.434], [7.792, 8.084, 21.145], [0.838, 7.871, 21.048], [4.738, 3.26, 15.386], [4.957, 4.445, 12.442], [2.832, -0.562, 17.374], [3.529, 3.058, 18.5], [4.807, 3.684, 20.692], [6.482, 5.001, 9.788], [8.716, 8.254, 12.335], [10.01, 2.589, 17.246], [7.813, 0.438, 12.02], [0.996, 2.871, 14.921], [7.904, 1.971, 15.424], [2.217, 2.605, 20.919], [5.886, 8.856, 15.623], [0.603, 9.473, 14.44], [8.911, 5.286, 14.662], [10.584, 9.306, 17.192]]}, "run_times": ["melt and quench of 2 cells with the learned potential PET-MAD, 64 runs (162 atoms): 3,650 to 7,437 s each on 4 vCPUs (AMD EPYC).", "r²SCAN relaxation, 106 runs (162 atoms): 187 to 972 s each on 16 vCPUs (AMD EPYC, Intel Xeon).", "HSE06 single point, 4 runs (162 atoms): 448 to 1,031 s each on 16 vCPUs (AMD EPYC, Intel Xeon).", "r²SCAN relaxation (162 atoms): 435 s on 16 vCPUs (AMD EPYC)."]}